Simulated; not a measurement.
{"formula": "MgTiO3", "space_group": "R-3", "property": "the electronic and static permittivities, Born charges and optical vibrations at Γ", "method": {"name": "the dielectric response, starting from the crystal as relaxed in r²SCAN+rVV10", "program": "our DFT code", "run_in": "r²SCAN+rVV10", "as_run": ["Our DFT code calculated the response to a field by perturbation theory in r²SCAN, and the vibrations at Γ from displacements in r²SCAN+rVV10, for the relaxed crystal."], "by_quantity": ["birefringence: r²SCAN, of the electrons alone, at long wavelengths; in size", "electronic permittivity: r²SCAN", "refractive index: r²SCAN, of the electrons alone, at long wavelengths"], "in_general": "Perturbation theory gives the electronic permittivity and, except in most magnets, the Born charges. Where it can't take the ground state's functional, another stands in. Harmonic vibrations give the ions' part. Against measurements, r²SCAN's electronic permittivity was typically 5% off (HSE06's 2%), at worst 31% high or 66% low, and the top frequency 3%. Across 120 crystals, r²SCAN's static permittivity was typically 4% off below 20, and 21% above. Our DFT code gives the electrons' response and force constants. A repeat uses VASP. Our own scripts take slopes where runs give only forces or Berry phases, impose symmetry and sum rules, find the modes, and apply Gonze and Lee's formulas."}, "notes": ["Our DFT code calculated the response to a field by perturbation theory in r²SCAN, and the vibrations at Γ from displacements in r²SCAN+rVV10, for the relaxed crystal."], "values": {"electronic_permittivity": "4.39 (in r²SCAN)", "static_permittivity": 17.6, "refractive_index": "2.095 (in r²SCAN)", "birefringence": "0.271 (in r²SCAN)", "lowest_optical_vibration_at_Γ_in_cm⁻¹": 229, "highest_vibration_at_Γ_without_the_longitudinal_shift_in_cm⁻¹": 721, "highest_vibration_at_Γ_with_the_longitudinal_shift_in_cm⁻¹": 820}, "structure": {"cell": {"a": 5.044, "c": 13.831}, "sites": [["Mg", "6c", 0, 0, 0.1453], ["Ti", "6c", 0, 0, 0.356], ["O", "18f", 0.0181, 0.3715, 0.9199]], "relaxed_in": "r²SCAN+rVV10", "starting_structure": "a measured one from the Crystallography Open Database"}, "notes_on_the_results": {"notes": ["Electronic permittivity ε∞, with the ions held: 4.76 in the plane of a and b and 3.65 along c, with a mean of 4.39. Well below the gap and above the vibrations, the mean gives a refractive index of 2.095, and the birefringence is 0.271, with the lower index for a field along c.", "Born charges in e, as means over directions: Mg +2.40 (principal values +2.26, +2.26 and +2.68), Ti +4.66 (principal values +2.95, +5.51 and +5.51), O −2.35 (principal values −3.59, −2.15 and −1.32).", "Static permittivity, with the ions free and the cell held: 20.6 in the plane of a and b and 11.5 along c, with a mean of 17.6. Of the 13.2 that the ions add to the mean, 4.05 comes from the vibration at 332 cm⁻¹ (kinetic energy 54% Mg and 39% O), 3.54 from that at 274 cm⁻¹ (42% O, 36% Ti and 21% Mg) and 1.88 from that at 313 cm⁻¹ (59% O and 40% Mg). The polar vibrations' mean frequency, weighted by what each adds and taken over inverse squares, is 334 cm⁻¹.", "Optical vibrations at Γ, without the longitudinal shift, run from 229 to 721 cm⁻¹, and number 27. The lowest one's kinetic energy is 77% Ti and 20% Mg, and the highest one's 98% O. With the field that a long polar wave brings, the highest frequency in any direction is 820 cm⁻¹, and that vibration's kinetic energy is 66% O and 27% Ti."]}, "run_times": {"this_calculation": ["Our DFT code, r²SCAN+rVV10 finite-difference Γ-point phonons with their ground state (10 atoms, 98 k-points): 5.0 min on 16 vCPUs (Intel Xeon).", "Our DFT code, r²SCAN DFPT permittivity and Born charges with their ground state (10 atoms, 98 k-points): 64 s on 16 vCPUs (Intel Xeon).", "Together these used 98 vCPU-minutes."]}}